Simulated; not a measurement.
{"formula": "MgAs2", "space_group": "I4_122", "property": "point defect", "of": {"defect": "N on As's site"}, "method": {"name": "HSE06 supercell at one k-point, with the atoms held where r²SCAN left them after a search in PBEsol, and corrected for its size", "program": "VASP 6.6.1, with our DFT code for the band gap and the permittivities, and pydefect 0.10.1 for the correction"}, "notes": ["Charges from +2 to −2 were calculated, in a supercell of 48 atoms whose images lie 11.2 Å apart. There, at one mean-value k-point, away from Γ, VASP relaxed 18 defect structures with PBEsol, and then, with r²SCAN, the best at each charge that the defect held. A relaxation stops, often at its first step in the second functional, once it is predicted to gain under 4 meV more in the first or 8 meV in the second, and that gain is counted. One that runs out of steps may have up to 50 meV left. The size correction (after Kumagai and Oba) uses a static permittivity of 12.4 to 14.0 by axis.", "An electron that might trap itself beside it wasn't sought. Only the nearest neighbours are listed, so longer bonds may be left out.", "The remaining notes are on the crystal's structure and ground state.", "The gap in r²SCAN is typically 20 to 30% too narrow, by our tests."], "caution": "The crystal's structure or ground state is in some doubt; see the notes after the results.", "structure": {"cell": {"a": 7.945, "c": 4.602}, "sites": [["Mg", "4a", 0, 0, 0], ["As", "8f", 0.4432, 0.25, 0.125]], "relaxed_in": "r²SCAN", "starting_structure": "a calculated one from the Alexandria database"}, "values": {"host_band_gap_eV": 1.49, "stable_charges": [0], "transition_levels": []}, "ground_state": {"method": "r²SCAN", "program": "our DFT code", "energy_above_hull_meV_per_atom": 46, "magnetic_order": "none"}, "notes_on_the_results": {"notes": ["VASP then ran HSE06 on three of the defect's structures and on the perfect cell, with the atoms held. Those are the states that were stable in r²SCAN or might become so, and the hybrid hasn't tested any other charge. The valence-band top is the perfect cell's highest level, moved by r²SCAN's step from its k-point to the true top, and the gap of 1.5 eV is HSE06's by our DFT code.", "The defect is neutral at every Fermi level, with no level found in the gap. No positive state was found to be stable in the gap. No negative state was found to be stable in the gap (though the crossing (0/−2) lies only 0.23 eV inside the conduction band).", "Counting from the valence-band top, the study from r²SCAN's energies, in the same gap, has no level in the gap.", "At a charge of 0, it has 2 As at 1.96 Å and 2 Mg at 2.21 Å, where As had 2 As at 2.46 Å and 2 Mg at 2.67 Å, and lies 0.4 Å off the site.", "The remaining notes are on the crystal's structure and ground state.", "Only estimates put some other structures of this formula higher, so one may still be lower. They rest on stored DFT results in our DFT code's r²SCAN+rVV10, shifted by a fit to the scale of our DFT code's r²SCAN. Only the shift depends on structures that a learned potential relaxed."], "on_the_method": {"known_error": "This sort of defect wasn't checked systematically, but donors' levels deeper than 0.1 eV were 0.3 eV from measured ones on average, and anion vacancies' 0.5 eV."}}, "run_times": {"this_property": ["Our DFT code, r²SCAN single point (6 atoms, 81 k-points): 4 s on 4 vCPUs (AMD EPYC 9R45).", "Our DFT code, HSE06 single point with band energies (6 atoms, 6×6×6 k-mesh, bands at 2 k-points): 69 s on 16 vCPUs (Intel Xeon).", "Our DFT code, r²SCAN single point with band energies (6 atoms, 192 k-points, bands at 4 k-points): 9 s on 4 vCPUs (Intel Xeon 6975P-C).", "Our DFT code, r²SCAN DFPT Γ-point phonons, permittivity and Born charges with their ground state (6 atoms, 160 k-points, 640-point k-mesh for the density and further k-points of its own for the field's response): 35 s on 16 vCPUs (AMD EPYC).", "pydefect, finite-size charge corrections, 20 runs: 2 to 3 s each on 4 vCPUs, summing to 43 s.", "Its runs, timed or not, include those on the perfect crystal, and the semilocal search for the defect's structures."]}}